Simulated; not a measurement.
{"step": "Al(N(CH3)2)2(Cp)* → Al(N(CH3)2)2* + (Cp)*", "abbreviations": {"Cp": "cyclopentadienyl, C5H5"}, "face": "CoAl(110)", "about": "Part of a network of reactions for the thermal atomic layer deposition of CoAl on itself. The slab was cut from the crystal at rev-vdW-DF2's lattice (a = 2.839 Å), and is 6.2 Å thick, with its lowest 50% of atoms held and Al and Co outermost. It's the face that NiAl and RhAl have lowest in rev-vdW-DF2, and its surface energy is 5% above that of CoAl's own lowest, (210), at the middle of the film's range of chemical potentials. In rev-vdW-DF2's tests of this slab with Cl, CO and an adatom, a finer k-mesh than the energies' moved an energy of adsorption by up to 0.02 eV (0.8%), a wider cell (where the site was the same) by 0.006 eV (0.3%), and more held layers by 0.04 eV (1.9%), where the percentages are of those energies' mean size. The clean slab has no moment in rev-vdW-DF2, but r²SCAN+rVV10 has a magnetic state that is 41 meV an atom lower, which isn't used.", "method": "Plane-wave PAW DFT in our DFT code. rev-vdW-DF2 made the structures and vibrations, from starts that learned potentials proposed, and r²SCAN+rVV10, optB88-vdW and RPBE are single points on those structures. optB88-vdW is close kin to rev-vdW-DF2, so their agreement shows little, and RPBE has no dispersion, so it binds large fragments too weakly. A star marks what is adsorbed. Each fragment is alone in its cell on a clean face, where a film that grows is crowded and rough. Energies are electronic, with no zero-point energy unless they say so. The slab is Al56Co56, with its lowest 56 atoms held, in a cell of 1.60 nm² by 25 Å, with a dipole correction. Its k-mesh is 2×2 shifted for structures and 2×2 shifted for energies, which are extrapolated from a Gaussian smearing of 0.2 eV. Each energy had a search for lower electronic states. rev-vdW-DF2's also tested for a magnet, and the other methods have spin only where it found one. Wavenumbers are with the slab held still, so by the reduced mass the stretch of a bond to one of its atoms is too low, by up to about half where that atom is much the lighter. Reactants and products are each at their lowest found, and apart, from runs that aren't among those timed here. Free molecules and solids were relaxed in rev-vdW-DF2 too, in cells and meshes of their own, and each method has one cutoff for them and the slab. Atoms count as bonded within 1.22 times the sum of their covalent radii plus 0.1 Å, and hollows of different stacking aren't told apart.", "search": "The learned potential PET-MAD began 32 scans, and refined the lowest, which it also tried at 24 other places. Another learned potential climbed from 32 copies of the lowest tops. DFT tried 1 of the lowest paths, and a lower one may exist. Moves between sites and conformers are taken to be faster than the step. One calculator jumped between all these structures, which is the likely cause of any warning on its trajectory's energy.", "known_errors": ["Against 15 barriers of small molecules on Ru, Rh, Ir and NiAl, derived from measurements (three are those of functionals that match molecular beams, one of them RPBE), the mean absolute error was 0.41 eV (46% of the mean size) in rev-vdW-DF2, 0.50 (55%) in r²SCAN+rVV10, 0.35 (39%) in optB88-vdW and 0.16 (18%) in RPBE. On average rev-vdW-DF2 put the 7 from the gas 0.56 eV (77%) too low, the 5 splittings on the surface 0.29 eV (31%) too low and the 3 recombinations 0.28 eV (22%) too high. In rev-vdW-DF2, 29 differences between them of over 0.2 eV (0.87 on average) were 58% off, and 86% had the right sign. So rev-vdW-DF2 missed our pass mark (0.2 eV and 25%, with differences under 50% off and 85% right in sign). RPBE met it. Trends between faces are barely tested. No measured case had a halogen, a precursor or a large ligand, or was on Mo or a silicide.", "In all 26 whole reactions that were checked against tabulated enthalpies (of metal halides, carbonyls and RuO₄), all four methods put the way from the gaseous precursor to the film too far uphill, by a mean 1.6 to 1.9 eV a molecule (47% to 57% of the mean size). Their spread doesn't show this error, and how it's shared among the steps is unknown.", "A random 162 steps were searched again on PET-MAD alone, about three times as hard and from another seed. In rev-vdW-DF2 its top was over 0.1 eV lower (about 14% of a typical barrier) in 24, and that much higher in 11. Only 10 of the lower ones were converged saddles that lead to the products, and those were at most 0.5 eV lower.", "As a test of the program alone, VASP made r²SCAN+rVV10 single points on the same structures for 1099 steps of smaller fragments without spin. Its barriers differed from our DFT code's by a mean 0.004 eV (0.6% of their mean size), and by at most 0.03."], "outcome": "The top is a saddle that was converged on DFT's forces, with a negative curvature along its mode. DFT relaxations from its two sides gave the structures before and after it. Those could stop at 0.05 eV/Å, so either may be a shelf and no true minimum.", "top_above_the_reactants_eV": {"rev-vdW-DF2": 0.48, "r²SCAN+rVV10": 0.55, "optB88-vdW": 0.45, "RPBE": 0.13, "range": "0.42 eV, 104% of their mean size (0.10 eV without RPBE)"}, "top_above_the_free_molecule_eV": {"rev-vdW-DF2": -2.97, "r²SCAN+rVV10": -3.42, "optB88-vdW": -2.78, "RPBE": -0.82, "range": "2.60 eV, 104% of their mean size (0.64 eV without RPBE)", "signs": "agree"}, "reaction_energy_eV": {"rev-vdW-DF2": -0.01, "r²SCAN+rVV10": 0.24, "optB88-vdW": -0.06, "RPBE": -0.27, "range": "0.51 eV, 352% of their mean size (0.30 eV without RPBE)", "signs": "differ"}, "rates": {"about": "By transition-state theory, at kT/h over the highest in free energy of the top and the two sides, with no tunnelling, diffusion or count of equivalent paths. Where two fragments meet, a constant is per site, and is to be multiplied by both coverages. The adsorbate's atoms vibrate harmonically on a rigid slab, with imaginary modes and those under 50 cm⁻¹ raised to that, which understates the entropy of what is loosely bound.", "°C": [200, 300, 400], "forward": {"rev-vdW-DF2_zero_point_change_to_the_top_eV": -0.02, "rev-vdW-DF2_prefactor_over_the_top_at_300_°C_per_s": "2.6e+13", "log10_rate_constant_per_s": {"rev-vdW-DF2": [8.5, 9.4, 10.1], "r²SCAN+rVV10": [7.8, 8.8, 9.6], "optB88-vdW": [8.8, 9.7, 10.3], "RPBE": [12.2, 12.5, 12.7], "range": [4.4, 3.7, 3.1], "range_without_RPBE": [1.0, 0.9, 0.7]}}, "backward": {"rev-vdW-DF2_zero_point_change_to_the_top_eV": 0.0, "rev-vdW-DF2_prefactor_over_the_top_at_300_°C_per_s": "3.8e+12", "log10_rate_constant_per_s": {"rev-vdW-DF2": [7.4, 8.3, 8.9], "r²SCAN+rVV10": [9.4, 9.9, 10.3], "optB88-vdW": [7.1, 8.0, 8.7], "RPBE": [8.3, 9.1, 9.6], "range": [2.3, 1.9, 1.6], "range_without_RPBE": [2.3, 1.9, 1.6]}}, "from_the_gas": {"about": "Of an ideal gas that is trapped at every collision, and then either leaves or takes this step, on 15 sites a nm².", "collisions_per_site_and_s_at_10_Pa": [6000.0, 5500.0, 5000.0], "log10_chance_per_collision": {"rev-vdW-DF2": [0.0, 0.0, 0.0], "r²SCAN+rVV10": [0.0, 0.0, 0.0], "optB88-vdW": [0.0, 0.0, 0.0], "RPBE": [-0.1, -0.9, -1.8], "range": [0.1, 0.9, 1.8], "range_without_RPBE": [0.0, 0.0, 0.0]}}}, "in_rev-vdW-DF2": {"apart": {"Al(N(CH3)2)2(Cp)*": "Al to 1 Al and 2 Co; N to 1 Co; C to 1 Co (×2); C to 1 Al and 1 Co (×2); C to 1 Al", "Al(N(CH3)2)2*": "Al to 2 Al and 2 Co; N to 1 Al (×2)", "(Cp)*": "C to 1 Al; C to 1 Co (×2); C to 1 Al and 1 Co (×2)"}, "along_the_path": {"before": {"eV_against_the_top_on_the_structures_mesh": -0.49, "parting_Al1–C28_Å": 2.2, "bonded": "Al to 1 Al and 2 Co; N to 1 Co; C to 1 Co (×2); C to 1 Al and 1 Co (×2); C to 1 Al"}, "top": {"eV_against_the_top_on_the_structures_mesh": 0.0, "parting_Al1–C28_Å": 3.06, "bonded": "Al to 2 Al and 2 Co; N to 1 Co; C to 1 Co (×2); C to 1 Al and 1 Co (×2); C to 1 Al"}, "after": {"eV_against_the_top_on_the_structures_mesh": -0.35, "parting_Al1–C28_Å": 3.52, "bonded": "Al to 2 Al and 2 Co; N to 1 Co; C to 1 Co (×3); C to 1 Al; C to 1 Al and 1 Co"}}, "at_the_top": {"bonds_to_the_slab_Å": {"Al1–Co(s)": [2.29, 2.71], "Al1–Al(s)": [2.87, 2.91], "N15–Co(s)": [2.15], "C20–Co(s)": [2.06], "C22–Co(s)": [2.11], "C22–Al(s)": [2.52], "C24–Al(s)": [2.29], "C24–Co(s)": [2.33], "C26–Co(s)": [2.03], "C28–Al(s)": [2.34]}, "own_bonds_Å": {"Al1–N6": 1.81, "C2–N6": 1.45, "N6–C7": 1.45, "Al1–N15": 1.94, "C11–N15": 1.48, "N15–C16": 1.48, "C20–C22": 1.44, "C22–C24": 1.49, "C24–C26": 1.43, "C20–C28": 1.48, "C26–C28": 1.44}, "bader_charge_e": -0.37, "bader_charges_e": {"Al1": 2.07, "C2": 0.34, "N6": -1.4, "C7": 0.36, "C11": 0.31, "N15": -1.26, "C16": 0.27, "C20": -0.15, "C22": -0.22, "C24": -0.35, "C26": -0.12, "C28": -0.33}, "work_function_eV": {"clean": 5.01, "with_it": 4.13}, "d_band_centre_of_the_bonded_atoms_when_clean_eV": -0.72, "moment_of_the_cell_μB": 1.37, "largest_move_of_a_slab_atom_Å": 0.3, "wavenumbers_cm-1": "70i 54 69 74 91 110 115 134 152 183 186 199 218 225 240 242 248 270 287 301 331 342 375 396 451 522 547 560 625 672 725 740 762 808 854 867 893 929 948 968 980 1002 1041 1046 1048 1065 1077 1088 1119 1122 1152 1190 1208 1249 1256 1266 1332 1346 1384 1388 1400 1409 1415 1419 1424 1433 1434 1445 1448 1465 2842 2851 2853 2870 2875 2885 2913 2918 2946 2959 3016 3020 3048 3059 3061 3071 3103", "structure_Å": "Al1 0.00 0.00 1.92; C2 1.74 1.53 3.61; H3 1.47 2.52 4.03; H4 2.51 1.10 4.29; H5 2.21 1.69 2.63; N6 0.59 0.65 3.50; C7 -0.03 0.43 4.79; H8 0.67 -0.03 5.51; H9 -0.38 1.39 5.24; H10 -0.91 -0.23 4.71; C11 -2.71 -1.25 2.84; H12 -3.29 -0.38 2.49; H13 -2.60 -1.18 3.94; H14 -3.30 -2.15 2.61; N15 -1.39 -1.33 2.18; C16 -0.74 -2.52 2.78; H17 0.28 -2.67 2.38; H18 -0.66 -2.39 3.88; H19 -1.31 -3.44 2.58; C20 -1.54 3.20 1.93; H21 -0.58 3.27 2.44; C22 -2.47 4.30 1.85; H23 -2.27 5.27 2.31; C24 -3.84 3.71 1.91; H25 -4.71 4.29 2.24; C26 -3.75 2.30 2.12; H27 -4.50 1.69 2.62; C28 -2.35 1.96 2.02; H29 -1.98 1.09 2.55; Al(s) -1.54 1.35 -0.08; Al(s) 0.79 -1.91 -0.13; Co(s) 0.73 0.54 -0.18; Co(s) -1.58 -1.15 0.04; Co(s) -1.60 3.88 -0.02; Al(s) -3.96 4.75 -0.13; Co(s) -3.89 2.24 0.10"}}, "notes": ["Whatever has over nine atoms other than H is in a wider cell than the rest. Each energy is taken against its own cell's clean slab.", "No barrier was sought between the gas and its adsorbed state."], "doubts": ["Some of these results are doubtful; see the notes after them."], "notes_on_the_results": {"doubts": ["Al(N(CH3)2)2(Cp)* had the program's warning on its electronic state: unconfirmed nonmagnetic state.", "Al(N(CH3)2)2(Cp)* has a ring that lies on the slab, and holds its Al by only one carbon, so it's well on the way to splitting.", "The top has a moment, but r²SCAN+rVV10 would make the whole slab a magnet. So that method ran without spin, and its energy includes rev-vdW-DF2's change with spin, of -0.04 eV."]}, "run_times": ["a search for a fragment's poses with the learned potential PET-MAD (141 atoms): 1,672 s on 16 vCPUs (AMD EPYC).", "a search for a step's saddles with the learned potential PET-MAD (141 atoms): 2,894 s on 16 vCPUs (AMD EPYC).", "rev-vdW-DF2 search for a saddle and its ends in our DFT code, with the learned potential PET-MAD choosing the steps (141 atoms): 993 s on 16 vCPUs (AMD EPYC).", "rev-vdW-DF2 relaxation of a slab in our DFT code (112 atoms): 90 s on 16 vCPUs (AMD EPYC).", "rev-vdW-DF2 single point on a slab in our DFT code, with a search for lower electronic states, 4 runs (112 to 141 atoms): 39 to 1,158 s each on 16 vCPUs (AMD EPYC).", "r²SCAN+rVV10 single point on a slab in our DFT code, with a search for lower electronic states, 2 runs (112 to 141 atoms): 229 to 241 s each on 16 vCPUs (AMD EPYC).", "optB88-vdW single point on a slab in our DFT code, with a search for lower electronic states, 2 runs (112 to 141 atoms): 59 to 884 s each on 16 vCPUs (AMD EPYC).", "RPBE single point on a slab in our DFT code, with a search for lower electronic states, 2 runs (112 to 141 atoms): 37 to 2,204 s each on 16 vCPUs (AMD EPYC).", "searches for saddles and their ends with a learned potential, and not DFT (141 atoms): 32 s on one shared H100.", "rev-vdW-DF2 force constants of an adsorbate by finite differences in our DFT code, 5 runs (141 atoms): 894 to 1,638 s each on 16 vCPUs (AMD EPYC)."]}